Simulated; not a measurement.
{"formula": "Zr3TiN4", "space_group": "R-3m", "property": "surface energy and work function", "of": {"face": "(0 1 -1 2)", "termination": "half a plane of N, with half a plane of Zr at 0.68 Å, half a plane of N at 1.35 Å and ZrTi at 2.02 Å beneath it as cut"}, "method": {"name": "r²SCAN on a slab", "program": "dft", "known_error": "In our r²SCAN tests, work functions were 0.2 eV too low on average and up to 0.7 (37 faces of 16 crystals), and five elements' mean surface energies within 21% of measurement; compounds' are untested."}, "notes": ["The surface stress is rough: in our test on one face of a metal, it went from 0.8 to 1.9 N/m with the mesh and the thickness.", "The cut isn't flat, but goes round some atoms.", "The cut breaks 29.7 Zr–Zr (3.19 to 3.26 Å), 17.8 Zr–N (2.27 to 2.28 Å), 11.9 Ti–N (2.19 Å), 5.9 Ti–Ti (3.19 Å) and 5.9 Zr–Ti (3.11 Å) bonds per nm², for the two new faces together.", "The slab is bare and stoichiometric. A learned potential (PET-OMat) chose its cut and starting positions, from which r²SCAN relaxed it. A reconstruction may have been missed, and no other thickness was tried."], "values": {"surface_energy_J_per_m2": 2.22, "work_function_eV": 3.19, "tensile_surface_stress_averaged_over_directions_N_per_m": 0.6, "outer_atoms_move_out_from_slab_middle_A": {"N": -0.41}}, "structure": {"cell": {"a": 3.188, "c": 31.149}, "sites": [["Zr", "3a", 0, 0, 0], ["Zr", "6c", 0, 0, 0.2471], ["Ti", "3b", 0, 0, 0.5], ["N", "6c", 0, 0, 0.1288], ["N", "6c", 0, 0, 0.3766]], "relaxed_in": "r²SCAN", "starting_structure": "a calculated one from the Alexandria database", "slab": {"atoms": 32, "thickness_A": 10.9, "surface_cell": {"a": 3.19, "b": 10.54, "gamma": 90.0}}}, "ground_state": {"method": "r²SCAN", "program": "dft", "energy_above_hull_meV_per_atom": 48, "magnetic_order": "none"}, "notes_on_the_results": {"notes": ["Another cut of this face gives 2.25 J/m²."]}, "run_times": {"this_property": ["The learned potential PET-OMat, first guess at the structure, which DFT may not use (8 atoms): 10 s on 4 vCPUs (Intel Xeon).", "The learned potential PET-OMat, screening and relaxations of candidate slabs, 3 runs (at most 112 atoms): from 23 s (1 face) to 2.5 min (14 faces) on 16 vCPUs (AMD EPYC), summing to 3.9 min.", "r²SCAN relaxation in a fixed cell, 4 runs (cell with vacuum): from 18 s (16 atoms, 84 k-points, 6 steps) to 45 s (32 atoms, 48 k-points, 6 steps) on 16 vCPUs (AMD EPYC), summing to 2.2 min.", "r²SCAN single point, 2 runs: 3.8 min (8 atoms, 2,465 k-points) and 3.9 min (40 atoms, 85 k-points, cell with vacuum) on 4 vCPUs.", "r²SCAN single point, 5 runs: from 18 s (16 atoms, 170 k-points, cell with vacuum) to 46 s (16 atoms, 1,190 k-points) on 16 vCPUs (AMD EPYC), summing to 2.7 min.", "Together these used 2.9 vCPU-hours.", "These runs were for 4 cuts of its faces together."]}}